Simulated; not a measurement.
{"formula": "Na3MnZr2Se6", "space_group": "C2/m", "property": "relaxed structure and formation energy", "method": {"name": "r²SCAN", "program": "dft", "known_error": "On magnetic metals in our tests, it missed measured formation enthalpies by 0.08 eV per atom and volumes by 2% on average. Its competing phases and elements may have used any of our builds. Put on one zero, their energies agreed within 0.13 meV per atom in nine of ten, but about one magnetic run in fifty ended in another state."}, "notes": ["A learned potential took the relaxation's first steps, and DFT finished it. No distortion of lower symmetry was looked for, except any that an order of spins or orbitals brings, so the crystal may be unstable against one.", "The hull is built from a list of measured and predicted phases of these elements, in the same method. Most of those were relaxed by a learned potential and then loosely by DFT, which in a few left the potential's cell as it was.", "In our tests the cohesive energies of 22 transition metals missed by 0.4 eV per atom on average, and a compound carries its elements' errors in proportion.", "The states at the Fermi level are averaged over about 0.1 eV.", "A label such as Na1 counts that element's sites, in the structure's order.", "Our list of phases has no other structure of this formula, so none was compared.", "Without a U, r²SCAN can turn an insulating sulfide or selenide with moments into a metal, as r²SCAN did GaV₄S₈ in our tests, though most such metals had no gap in HSE06 either.", "r²SCAN can give a metal moments that are too large, or that the real one lacks, and can choose the wrong order."], "caution": "Some of these results are doubtful; see the notes after them.", "structure": {"cell": {"a": 6.749, "b": 11.681, "c": 7.301, "beta": 107.94}, "sites": [["Na", "2a", 0, 0, 0], ["Na", "4g", 0, 0.3337, 0], ["Mn", "2d", 0, 0.5, 0.5], ["Zr", "4h", 0, 0.1666, 0.5], ["Se", "4i", 0.2401, 0, 0.7229], ["Se", "8j", 0.2413, 0.333, 0.7224]], "relaxed_in": "r²SCAN", "before_relaxation": {"source": "a calculated one from the Alexandria database", "space_group": "C2/m", "cell": {"a": 6.758, "b": 11.703, "c": 7.393, "beta": 107.76}, "sites": [["Na", "2a", 0, 0, 0], ["Na", "4g", 0, 0.3326, 0], ["Mn", "2d", 0, 0.5, 0.5], ["Zr", "4h", 0, 0.1663, 0.5], ["Se", "4i", 0.2415, 0, 0.7215], ["Se", "8j", 0.2397, 0.3338, 0.7206]]}}, "values": {"formation_energy_eV_per_atom": -1.433, "energy_above_hull_meV_per_atom": 15, "cohesive_energy_eV_per_atom": 4.18, "band_gap_eV": 0.0, "states_at_fermi_level_per_eV_per_atom": 0.3, "unenhanced_sommerfeld_coefficient_mJ_per_K2_per_mol_of_atoms": 0.7, "density_g_per_cm3": 4.73, "volume_Å3_per_atom": 22.82, "magnetic_order": "antiferromagnetic", "kind_of_order_is_decided_in_this_method": false, "net_moment_μB_per_formula_unit": 0.0, "dimensions_of_bonding": 3, "is_polar": false, "nearest_neighbours_Å": {"Mn–Se": 2.73, "Zr–Se": 2.73, "Na–Se": 2.96}, "neighbours": {"Na1": "6 Se at 2.96 Å [NaSe₆ octahedron, angles 82 to 98°]", "Na2": "6 Se (4 at 2.96 and 2 at 2.97 Å) [NaSe₆ octahedron, angles 82 to 98°]", "Mn": "6 Se (4 at 2.73 and 2 at 2.74 Å) [MnSe₆ octahedron]", "Zr": "6 Se at 2.73 Å [ZrSe₆ octahedron]", "Se1": "2 Zr at 2.73 Å, 1 Mn at 2.74 Å and 3 Na at 2.96 Å", "Se2": "2 Zr at 2.73 Å, 1 Mn at 2.73 Å and 3 Na (2 at 2.96 and 1 at 2.97 Å)"}, "shortest_distances_of_other_pairs_Å": {"Na–Na": 3.88, "Zr–Zr": 3.89, "Mn–Zr": 3.89}, "lowest_mixture_of_other_formulas": [{"formula": "Na2ZrSe3", "space_group": "C2/m", "share_of_atoms": 0.75, "formation_energy_eV_per_atom": -1.549, "structure_is_from": "the Materials Project"}, {"formula": "MnSe", "space_group": "F-43m", "share_of_atoms": 0.167, "formation_energy_eV_per_atom": -0.94, "structure_is_from": "the Materials Project"}, {"formula": "ZrSe", "space_group": "P-6m2", "share_of_atoms": 0.083, "formation_energy_eV_per_atom": -1.554, "structure_is_from": "the Materials Project"}], "energy_above_that_mixture_meV_per_atom": 15}, "notes_on_the_results": {"notes": ["Through its 6 Se, each Na shares edges with 6 Na, 2 Mn and 4 Zr, and corners with 2 Mn and 4 Zr. Through its 6 Se, Mn shares edges with 6 Na and 6 Zr, and corners with 6 Na. Through its 6 Se, Zr shares edges with 6 Na, 3 Mn and 3 Zr, and corners with 6 Na.", "The formation energy is relative to bcc Na, antiferromagnetic δ-Mn (lower in r²SCAN than its usual form), ω-Zr (lower in r²SCAN than its usual form) and trigonal Se.", "The MnSe in the mixture lies 40 meV per atom below its usual form, which is in space group Fm-3m (COD 1541251).", "The magnetic order is undecided, since the lowest states are too close to rank with confidence.", "Its Fermi level lies about 0.4 eV above a gap of about 0.9 eV, with 2 electrons between them for every 24 atoms."]}, "run_times": {"relaxation_and_ground_state": ["The learned potential PET-OMat, first guess at the structure, which DFT may not use (12 atoms): 6 s on 4 vCPUs (AMD EPYC).", "r²SCAN single point (12 atoms, 32 k-points, spin-polarised): 21 s on 4 vCPUs (Intel Xeon).", "r²SCAN single point, 15 runs (spin-polarised): from 9 s (12 atoms, 160 k-points, light settings) to 87 s (24 atoms, 192 k-points) on 16 vCPUs, summing to 7.7 min.", "r²SCAN relaxation, 2 runs (spin-polarised): 24 s (12 atoms, 180 k-points, 5 steps) and 54 s (24 atoms, 80 k-points, 4 steps) on 16 vCPUs.", "r²SCAN single point with band energies (24 atoms, 192 k-points, bands at 133 k-points, spin-polarised): 2.4 min on 16 vCPUs (AMD EPYC).", "Together these used 3.1 vCPU-hours."]}}